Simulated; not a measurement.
{"formula": "YAgSnS4", "space_group": "Imma", "property": "phonon spectrum", "method": {"name": "harmonic phonons by finite displacements in r²SCAN", "program": "Our DFT code for the forces and phonopy 4.13 for the dynamical matrices, with our own scripts for the force constants, their interpolation and the sums", "known_error": "In our tests of r²SCAN, 11 of 136 crystals with a measured structure had an imaginary mode, and in 7 crystals whose lowest mode was at 20i to 73i cm⁻¹, VASP's lay within 9 cm⁻¹ of it. Those tests had phonopy's usual interpolation, and not this one, which hasn't been tested against measurement. It's least sure for the softest sound waves, which it can make too stiff or too soft, above all in layers, chains or molecules."}, "notes": ["The force constants are from frozen waves at 5 distinct wavevectors, on a superlattice that is at least 15 Å across.", "The LO–TO splitting is from Born charges and ε∞ found by perturbation theory in our DFT code with r²SCAN.", "The zone's boundary is listed only where a wave doubles the cell.", "A negative frequency is an imaginary one.", "Wavevectors q are in the reciprocal axes of the conventional cell.", "The values leave out spin–orbit coupling.", "The remaining notes are on the crystal's structure and ground state.", "r²SCAN puts Cu's and Ag's filled d levels too high, so such a compound's gap is typically 0.6 to 1.1 eV too narrow, and can close."], "caution": "Some of these results are doubtful; see the notes after them.", "structure": {"cell": {"a": 7.694, "b": 7.899, "c": 11.025}, "sites": [["Ag", "4e", 0, 0.25, 0.6232], ["Y", "4a", 0, 0, 0], ["Sn", "4c", 0.25, 0.25, 0.25], ["S", "8h", 0, 0.0246, 0.2505], ["S", "8i", 0.2409, 0.25, 0.0178]], "relaxed_in": "r²SCAN", "starting_structure": "a calculated one from the Alexandria database"}, "values": {"has_imaginary_modes": true, "most_imaginary_frequency_cm-1": -9, "most_imaginary_at": "q = (0, 0, 1)", "highest_frequency_cm-1": 336, "optical_frequencies_at_gamma_cm-1": [49, 51, 52, 56, 59, 63, 66, 71, 78, 87, 95, 140, 154, 160, 171, 178, 196, 198, 201, 208, 213, 221, 222, 224, 228, 234, 240, 252, 255, 260, 263, 286, 290, 292, 294, 296, 300, 329, 330], "frequencies_at_zone_boundary_cm-1": {"q = (0, 0, 1)": [-9, 40, 50, 54, 62, 63, 63, 71, 75, 78, 101, 106, 108, 109, 122, 122, 156, 174, 177, 191, 199, 202, 209, 222, 229, 229, 235, 245, 248, 258, 261, 269, 273, 279, 279, 286, 288, 294, 296, 299, 325, 326], "q = (1/2, 0, 1/2)": [24, 32, 42, 43, 52, 59, 61, 74, 74, 82, 86, 94, 111, 125, 126, 128, 142, 184, 187, 190, 200, 202, 206, 209, 217, 230, 233, 247, 250, 257, 261, 262, 269, 272, 284, 284, 286, 288, 304, 310, 317, 336], "q = (0, 1/2, 1/2)": [34, 35, 46, 52, 53, 55, 63, 65, 67, 82, 87, 94, 108, 108, 140, 142, 145, 170, 178, 185, 196, 206, 212, 213, 221, 230, 234, 236, 254, 255, 258, 261, 268, 279, 283, 284, 291, 294, 295, 310, 328, 331], "q = (1/2, 1/2, 0)": [40, 40, 46, 46, 60, 60, 74, 74, 80, 80, 100, 100, 116, 116, 118, 118, 154, 154, 182, 182, 206, 206, 217, 217, 224, 224, 244, 244, 252, 252, 265, 265, 274, 274, 284, 284, 290, 290, 312, 312, 313, 313]}, "dispersion_cm-1": {"(ζ, 0, 0)": {"ζ = 0": [0, 0, 0, 49, 51, 52, 56, 59, 64, 66, 71, 78, 87, 95, 140, 157, 160, 171, 178, 196, 201, 208, 213, 221, 222, 224, 224, 234, 240, 252, 255, 260, 261, 263, 286, 290, 292, 294, 296, 322, 329, 330], "ζ = 1/2*": [22, 41, 48, 50, 52, 61, 64, 69, 69, 77, 92, 99, 101, 111, 127, 133, 147, 183, 185, 192, 198, 201, 207, 211, 225, 230, 233, 246, 251, 255, 258, 264, 266, 272, 283, 285, 286, 293, 301, 313, 316, 332], "ζ = 1": [-9, 40, 50, 54, 62, 63, 63, 71, 75, 78, 101, 106, 108, 109, 122, 122, 156, 174, 177, 191, 199, 202, 209, 222, 229, 229, 235, 245, 248, 258, 261, 269, 273, 279, 279, 286, 288, 294, 296, 299, 325, 326]}, "(0, ζ, 0)": {"ζ = 0": [0, 0, 0, 50, 51, 52, 56, 59, 63, 66, 71, 78, 87, 95, 146, 154, 160, 171, 178, 196, 198, 201, 208, 213, 222, 223, 224, 228, 240, 252, 255, 260, 263, 279, 286, 290, 292, 296, 300, 307, 329, 330], "ζ = 1/2*": [36, 38, 49, 49, 57, 58, 63, 69, 76, 81, 83, 85, 101, 107, 139, 141, 150, 169, 179, 182, 197, 206, 210, 214, 228, 230, 233, 239, 251, 258, 258, 261, 263, 280, 285, 287, 288, 292, 299, 307, 326, 329], "ζ = 1": [-9, 40, 50, 54, 62, 63, 63, 71, 75, 78, 101, 106, 108, 109, 122, 122, 156, 174, 177, 191, 199, 202, 209, 222, 229, 229, 235, 245, 248, 258, 261, 269, 273, 279, 279, 286, 288, 294, 296, 299, 325, 326]}, "(0, 0, ζ)": {"ζ = 0": [0, 0, 0, 49, 51, 52, 56, 59, 63, 66, 71, 78, 87, 96, 140, 154, 162, 171, 178, 196, 198, 203, 208, 213, 221, 222, 228, 234, 240, 252, 255, 259, 260, 279, 286, 290, 292, 294, 300, 310, 330, 330], "ζ = 1/2*": [22, 36, 39, 56, 57, 59, 62, 63, 68, 74, 74, 85, 91, 103, 133, 147, 159, 176, 187, 190, 194, 200, 209, 217, 225, 231, 231, 232, 253, 257, 257, 260, 262, 278, 283, 284, 291, 296, 300, 303, 327, 331], "ζ = 1": [-9, 40, 50, 54, 62, 63, 63, 71, 75, 78, 101, 106, 108, 109, 122, 122, 156, 174, 177, 191, 199, 202, 209, 222, 229, 229, 235, 245, 248, 258, 261, 269, 273, 279, 279, 286, 288, 294, 296, 299, 325, 326]}}, "density_of_states": {"bin_width_cm-1": 20, "percent_of_modes": [0, 4, 9, 10, 6, 4, 4, 4, 2, 7, 7, 7, 8, 8, 11, 5, 4], "percent_imaginary": "<0.1"}, "mean_frequency_cm-1": null, "zero_point_energy_meV_per_atom": null, "vibrational_entropy_J_per_K_mol_atoms": null, "isochoric_heat_capacity_J_per_K_mol_atoms": null}, "ground_state": {"method": "r²SCAN", "program": "our DFT code", "energy_above_hull_meV_per_atom": 21, "magnetic_order": "none"}, "notes_on_the_results": {"notes": ["For the interpolation, each force constant, apart from the dipoles' part, which is summed by Ewald's method, is shared among its pair's periodic images, with weights that fall as the seventh power of their distance, and the shares are then adjusted to meet Born and Huang's conditions of rotational invariance and zero stress. That leaves the modes at the superlattice's own wavevectors as they were calculated.", "There are imaginary modes at 1 of the 5 wavevectors that were calculated. The lowest calculated mode is 9i cm⁻¹ at the zone-boundary point q = (0, 0, 1). It has 52% of its kinetic energy on Y, 25% on S and 23% on Ag. Y moves furthest. So the crystal would probably distort at 0 K, unless zero-point motion prevents it. Heat can make such a structure stable, which harmonic phonons can't show.", "The optical frequencies at Γ are without the shift of the longitudinal modes, which takes none above the highest.", "The sums over the modes don't count as values, since they need every mode to be real. With every imaginary mode taken as a real one of the same size, the sums over the zone give a mean frequency of 182 cm⁻¹, a zero-point energy of 33.9 meV per atom, and at 298 K an entropy of 33.8 and a heat capacity of 23.1 J/(K·mol of atoms).", "The dispersion's lines are in the reciprocal axes of the conventional cell, and run from Γ up to the wave that doubles the primitive cell. A point with * is interpolated, which is least sure for the lowest branches, and can make a real mode imaginary, or an imaginary one real. At ζ = 0 the longitudinal modes have their shift for that direction."]}, "run_times": {"this_property": ["Our DFT code, r²SCAN single point, 65 runs: from 8 s (14 atoms, 6×6×6 k-mesh) to 90 s (28 atoms, 108 k-points) on 16 vCPUs, summing to 32 min.", "Our DFT code, r²SCAN DFPT permittivity and Born charges with their ground state (14 atoms, 5×5×5 k-mesh, further k-points of its own for the field's response): 41 s on 16 vCPUs (AMD EPYC).", "phonopy, phonon spectrum and thermal properties from given force constants (14 atoms): 4 s on 4 vCPUs (AMD EPYC).", "phonopy, phonon spectrum and thermal properties from given force constants (14 atoms): 11 s on 1 vCPU (Intel Xeon).", "phonopy, phonon density of states from given force constants (14 atoms): 4 s on 1 vCPU (Intel Xeon).", "phonopy, phonon dispersion from given force constants (14 atoms): 1 s on 1 vCPU (Intel Xeon).", "Together these used 8.8 vCPU-hours."]}}